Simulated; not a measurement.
{"formula": "Mn3Sb5O9I3", "space_group": "P-1", "property": "relaxed structure and formation energy", "method": {"name": "r²SCAN+U+rVV10 (U = 1.7 eV on Mn)", "program": "our DFT code", "known_error": "On oxides and halides with a U in our tests, it missed measured formation enthalpies by 0.03 eV per atom and volumes by 2% on average. Its competing phases and elements may have used any of our builds. Put on one zero, their energies agreed within 0.13 meV per atom in nine of ten, but about one magnetic run in fifty ended in another state."}, "notes": ["The values with spin–orbit coupling rest on a further run, with no atom moved and the spins started along c. All the others leave it out. In our tests on six compounds, our DFT code and VASP differed by 0.01 eV per atom on average in the coupling's effect on the formation energy.", "The hull is built from a list of measured and predicted phases of these elements, in the same method. Most of those were relaxed by a learned potential and then loosely by DFT, which in a few left the potential's cell as it was.", "The energies of the metals with a U, and of O₂, F₂ and Cl₂, each have a shift that is fitted to measured formation enthalpies.", "A label such as Mn1 counts that element's sites, in the structure's order.", "Our list of phases has no other structure of this formula, so none was compared.", "In our tests on oxides, the gap in r²SCAN with a U missed measured ones by 0.5 eV on average, and was about as often too wide as too narrow.", "r²SCAN+U+rVV10 can choose the wrong magnetic order, or give one to a crystal that really has none."], "structure": {"cell": {"a": 8.167, "b": 8.793, "c": 12.284, "alpha": 77.63, "beta": 84.8, "gamma": 69.67}, "sites": [["Mn", "2i", 0.0212, 0.4716, 0.1297], ["Mn", "2i", 0.2931, 0.5105, 0.6451], ["Mn", "2i", 0.3914, 0.4058, 0.9347], ["Sb", "2i", 0.1214, 0.3127, 0.4985], ["Sb", "2i", 0.1833, 0.7765, 0.98], ["Sb", "2i", 0.215, 0.1686, 0.7991], ["Sb", "2i", 0.2409, 0.6644, 0.2584], ["Sb", "2i", 0.4709, 0.2818, 0.2476], ["O", "2i", 0.0257, 0.7601, 0.135], ["O", "2i", 0.0808, 0.2668, 0.6593], ["O", "2i", 0.1387, 0.5328, 0.5132], ["O", "2i", 0.1465, 0.565, 0.9804], ["O", "2i", 0.2188, 0.4469, 0.2357], ["O", "2i", 0.2308, 0.3869, 0.8043], ["O", "2i", 0.351, 0.7021, 0.1056], ["O", "2i", 0.4371, 0.6476, 0.9045], ["O", "2i", 0.4926, 0.4758, 0.2954], ["I", "2i", 0.0932, 0.8378, 0.6813], ["I", "2i", 0.2846, 0.1302, 0.0807], ["I", "2i", 0.4821, 0.8055, 0.4251]], "relaxed_in": "r²SCAN+U+rVV10 (U = 1.7 eV on Mn)", "before_relaxation": {"source": "a calculated one from the Materials Project", "space_group": "P-1", "cell": {"a": 8.184, "b": 8.934, "c": 12.398, "alpha": 78.21, "beta": 85.25, "gamma": 70.69}, "sites": [["Mn", "2i", 0.0235, 0.4697, 0.1287], ["Mn", "2i", 0.2909, 0.5104, 0.6478], ["Mn", "2i", 0.3877, 0.4092, 0.9325], ["Sb", "2i", 0.1175, 0.3161, 0.4999], ["Sb", "2i", 0.1891, 0.7702, 0.9818], ["Sb", "2i", 0.2036, 0.1764, 0.7975], ["Sb", "2i", 0.2482, 0.6584, 0.2567], ["Sb", "2i", 0.4715, 0.2847, 0.2435], ["O", "2i", 0.0349, 0.7533, 0.1365], ["O", "2i", 0.0709, 0.2684, 0.6584], ["O", "2i", 0.138, 0.5303, 0.5179], ["O", "2i", 0.1469, 0.5633, 0.9805], ["O", "2i", 0.2232, 0.4464, 0.2308], ["O", "2i", 0.2235, 0.39, 0.8039], ["O", "2i", 0.3578, 0.6985, 0.1058], ["O", "2i", 0.4362, 0.6445, 0.9064], ["O", "2i", 0.4972, 0.475, 0.2919], ["I", "2i", 0.098, 0.8283, 0.6852], ["I", "2i", 0.2822, 0.1381, 0.0768], ["I", "2i", 0.4915, 0.8004, 0.4218]]}}, "values": {"formation_energy_eV_per_atom": -1.473, "energy_above_hull_meV_per_atom": 0, "band_gap_eV": 2.56, "gap_is_direct": false, "least_direct_gap_eV": 2.61, "density_g_per_cm3": 5.34, "volume_Å3_per_atom": 20.2, "magnetic_order": "antiferromagnetic", "kind_of_order_is_decided_in_this_method": true, "net_moment_μB_per_formula_unit": 0.0, "formation_energy_with_spin_orbit_eV_per_atom": -1.46, "band_gap_with_spin_orbit_eV": 2.49, "dimensions_of_bonding": 2, "is_polar": false, "nearest_neighbours_Å": {"Sb–O": 1.95, "Mn–O": 2.01, "Mn–I": 2.88}, "neighbours": {"Mn1": "5 O (4 at 2.09 to 2.19 and 1 at 2.56 Å), 2 Mn at 3.15 and 3.28 Å, 2 I at 3.17 and 3.51 Å and 3 Sb (1 at 3.34, 1 at 3.50 and 1 at 3.52 Å) [1 more I at 4.05 Å]", "Mn2": "3 O (1 at 2.01, 1 at 2.08 and 1 at 2.13 Å) and 2 I at 2.88 and 3.00 Å [distorted MnO₃I₂ square pyramid]", "Mn3": "5 O at 2.05 to 2.39 Å and 1 I at 3.03 Å [1 more O at 2.98 Å]", "Sb1": "3 O (1 at 1.95, 1 at 2.04 and 1 at 2.08 Å), 2 I at 3.20 and 3.64 Å, 1 Sb at 3.21 Å and 2 Mn at 3.43 and 3.64 Å [2 more O at 3.32 to 3.66 Å]", "Sb2": "4 O at 1.98 to 2.22 Å [SbO₄, all to one side, with angles of 74 to 142°]", "Sb3": "3 O (1 at 1.98, 1 at 1.99 and 1 at 2.00 Å), 2 Mn at 3.34 and 3.42 Å, 2 I at 3.48 and 3.56 Å and 1 Sb at 3.57 Å [1 more I at 3.95 Å]", "Sb4": "5 O (4 at 2.02 to 2.24 and 1 at 2.64 Å), 3 Sb (1 at 3.26, 1 at 3.38 and 1 at 3.57 Å), 2 Mn at 3.52 and 3.62 Å and 1 I at 3.62 Å [1 more O at 3.24 Å]", "Sb5": "3 O (1 at 1.99, 1 at 2.00 and 1 at 2.06 Å), 1 Sb at 3.26 Å and 2 I at 3.38 and 3.48 Å [1 more O at 3.56 Å]", "O1": "3 Sb (1 at 2.00, 1 at 2.21 and 1 at 2.24 Å) and 1 Mn at 2.56 Å", "O2": "3 Sb (1 at 1.95, 1 at 1.99 and 1 at 2.64 Å, the nearest two 140° apart)", "O3, O5, O7 and O9": "2 Sb at 1.99 to 2.16 Å and 1 Mn at 2.01 to 2.09 Å", "O4 and O6": "1 Sb at 1.98 Å and 3 Mn at 2.11 to 2.23 Å", "O8": "2 Sb at 2.00 and 2.22 Å and 2 Mn at 2.23 and 2.39 Å", "I1": "2 Mn at 2.88 and 3.51 Å and 3 Sb (1 at 3.48, 1 at 3.64 and 1 at 3.70 Å)", "I2": "2 Mn at 3.03 and 3.17 Å and 2 Sb at 3.38 and 3.48 Å", "I3": "1 Mn at 3.00 Å and 3 Sb (1 at 3.20, 1 at 3.56 and 1 at 3.62 Å)"}, "shortest_distances_of_other_pairs_Å": {"Mn–Sb": 3.25}, "lowest_mixture_of_other_formulas": [{"formula": "Mn2Sb3O5I3", "space_group": "P-1", "share_of_atoms": 0.65, "formation_energy_eV_per_atom": -1.352, "structure_is_from": "the Materials Project"}, {"formula": "MnSb2O4", "space_group": "P4_2/mbc", "share_of_atoms": 0.35, "formation_energy_eV_per_atom": -1.654, "structure_is_from": "the Materials Project"}], "energy_above_that_mixture_meV_per_atom": -15}, "notes_on_the_results": {"notes": ["DFT reaches this structure both by itself and after a learned potential has taken the relaxation's first steps. No distortion of lower symmetry was looked for, except any that an order of spins or orbitals brings, so the crystal may be unstable against one.", "Through its 5 O and 2 I, Mn1 shares edges with 4 Mn and 4 Sb, and corners with 4 Sb. Through its 3 O and 2 I, Mn2 shares edges with 1 Mn and 5 Sb, and a corner with 1 Mn (Mn–O–Mn 110°). Through its 5 O and 1 I, Mn3 shares edges with 3 Mn and 4 Sb, and corners with 1 Mn (Mn–O–Mn 110°) and 2 Sb. Through its 3 to 5 O and 0 to 2 I, each Sb shares edges with 2 to 3 Mn and 1 to 3 Sb, and corners with 1 to 2 Mn and 2 to 3 Sb (Sb–O/I–Sb 90 to 145°).", "The strongest bonds, judged by their lengths, form layers, and the shortest contact between those is O–I at 3.56 Å.", "The formation energy is relative to Mn's fitted energy, rhombohedral Sb, O₂'s fitted energy and solid I₂.", "The relaxed crystal is itself among the listed phases, one from the Materials Project, and the Materials Project or the COD lists a sample in its space group.", "Occupations of the d shells' natural orbitals, out of 1 for each spin, with U = 1.7 eV on Mn: Mn1, majority 1.00 × 2, 0.99 × 2, 0.98 and minority 0.10, 0.06, 0.04, 0.03 × 2; Mn2, majority 1.00 × 3, 0.99, 0.97 and minority 0.11, 0.07, 0.05, 0.03, 0.02; Mn3, majority 1.00 × 3, 0.99, 0.98 and minority 0.10, 0.07, 0.03 × 2, 0.02.", "The band gap is indirect, from the zone-boundary point k = (0, 0.5, 0.5) to the zone-boundary point k = (0.5, 0.5, 0.5). The least direct gap lies at a point near k = (0.26, 0.53, −0.21). Here k is in the reciprocal axes of the conventional cell."]}, "run_times": {"relaxation_and_ground_state": ["The learned potential PET-OMat, first guess at the structure, which DFT may not use (40 atoms): 15 s on 4 vCPUs (Intel Xeon).", "Our DFT code, r²SCAN+U+rVV10 single point, 47 runs (spin-polarised): from 13 s (40 atoms, 8 k-points, light settings) to 28 s (80 atoms, 6 k-points, light settings) on 16 vCPUs (AMD EPYC), summing to 16 min.", "Our DFT code, r²SCAN+U+rVV10 relaxation, 8 runs (spin-polarised): from 38 s (40 atoms, 18 k-points, 2 steps) to 5.8 min (40 atoms, 64 k-points, 7 steps) on 16 vCPUs (AMD EPYC), summing to 22 min.", "Our DFT code, r²SCAN+U+rVV10 single point with band energies, 6 runs (40 atoms, spin-polarised): from 37 s (8 k-points, bands at 13 k-points) to 5.6 min (64 k-points, bands at 97 k-points) on 16 vCPUs (AMD EPYC), summing to 19 min.", "Our DFT code, r²SCAN+U+rVV10+SOC single point with band energies (40 atoms, 8 k-points, bands at 13 k-points): 2.0 min on 16 vCPUs (AMD EPYC).", "Together these used 16 vCPU-hours."]}}